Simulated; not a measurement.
{"formula": "Ni2P2O7", "space_group": "C2/m", "property": "Bader charges", "method": {"name": "r²SCAN+U (U = 2.4 eV on Ni), with Bader's analysis of the density", "program": "our DFT code", "known_error": "In our tests on over 100 crystals, our DFT code's and VASP's mean charges of an element differed by 0.01 e in the median, and by about 0.3 e at most, in perchlorates, where our DFT code's match a calculation with all the electrons."}, "notes": ["Sites are numbered by element in the order of the structure's list, and are given only where an element's atoms differ by 0.05 e or more.", "A Bader charge is not an oxidation state: in a salt it's usually smaller, and in an alloy it also counts how the atoms share the space.", "Our own script averages the atoms' charges, and gives any maximum of the density on a bond between two like atoms of a non-metal or metalloid to those atoms.", "The remaining notes are on the crystal's structure and ground state.", "A real form can lie above another if it is made at high pressure or temperature. DFT can also misrank two forms, as r²SCAN puts rutile above anatase, and hcp Co above bcc.", "In our tests on oxides of divalent Mn or Ni, the gap in r²SCAN with a U was mostly too narrow, by up to 1.8 eV.", "r²SCAN+U can choose the wrong magnetic order, or give one to a crystal that really has none."], "values": {"mean_charges_e": {"Ni": 1.44, "P": 3.91, "O": -1.53}, "charges_of_unlike_sites_e": {"O1": -1.65, "O2": -1.51, "O3": -1.51}, "mean_basin_volumes_Å3": {"Ni": 9.5, "P": 2.6, "O": 13.1}}, "structure": {"cell": {"a": 6.434, "b": 8.254, "c": 4.472, "beta": 102.87}, "sites": [["Ni", "4g", 0, 0.3135, 0], ["P", "4i", 0.2206, 0, 0.4079], ["O", "2c", 0, 0, 0.5], ["O", "4i", 0.3796, 0, 0.7171], ["O", "8j", 0.2298, 0.154, 0.2234]], "relaxed_in": "r²SCAN+U (U = 2.4 eV on Ni)", "starting_structure": "a calculated one from the Materials Project"}, "ground_state": {"method": "r²SCAN+U", "program": "our DFT code", "energy_above_hull_meV_per_atom": 10, "magnetic_order": "antiferromagnetic"}, "notes_on_the_results": {"notes": ["The remaining notes are on the crystal's structure and ground state.", "The crystal lies 10 meV per atom above another structure of this formula, a measured one (COD 1007247) in space group P2_1/c."]}, "run_times": {"this_property": ["Our DFT code, r²SCAN+U single point with Bader charges (22 atoms, 180 k-points, spin-polarised): 31 s on 16 vCPUs (AMD EPYC)."]}}